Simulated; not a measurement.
{"formula": "SrAl2Te4", "space_group": "P4/nbm", "property": "relaxed structure and formation energy", "method": {"name": "r²SCAN+rVV10", "program": "dft", "known_error": "On compounds with a large volume per atom in our tests, it missed measured formation enthalpies by 0.06 eV per atom and volumes by 1.7% on average. Its competing phases and elements may have used any of our builds. Put on one zero, their energies agreed within 0.13 meV per atom in nine of ten, but about one magnetic run in fifty ended in another state."}, "notes": ["A learned potential took the relaxation's first steps, and DFT finished it. No distortion of lower symmetry was looked for, except any that an order of spins or orbitals brings, so the crystal may be unstable against one.", "The values with spin–orbit coupling rest on a further run, with no atom moved. All the others leave it out.", "The hull is built from a list of measured and predicted phases of these elements, in the same method. Most of those were relaxed by a learned potential and then loosely by DFT, which in a few left the potential's cell as it was.", "A label such as Al1 counts that element's sites, in the structure's order.", "The formation energy is relative to fcc Sr (ferromagnetic in r²SCAN+rVV10, unlike the real metal; the moments lower that metal by about 8 meV per Sr atom), fcc Al and trigonal Te.", "The gap in r²SCAN+rVV10 is typically 20 to 30% too narrow, by our tests.", "With spin–orbit coupling a gap in r²SCAN+rVV10 is usually too narrow, so it needn't be nearer the real one than the gap without."], "structure": {"origin_choice": 2, "cell": {"a": 8.291, "c": 6.71}, "sites": [["Sr", "2a", 0.25, 0.25, 0], ["Al", "2c", 0.75, 0.25, 0], ["Al", "2d", 0.75, 0.25, 0.5], ["Te", "8m", 0.077, 0.923, 0.2495]], "relaxed_in": "r²SCAN+rVV10", "before_relaxation": {"source": "a guess, made by putting other elements into another crystal's structure, and relaxing or resizing it with learned potentials", "space_group": "P4/nbm", "origin_choice": 2, "cell": {"a": 8.347, "c": 6.701}, "sites": [["Sr", "2a", 0.25, 0.25, 0], ["Al", "2c", 0.75, 0.25, 0], ["Al", "2d", 0.75, 0.25, 0.5], ["Te", "8m", 0.0776, 0.9224, 0.2491]]}}, "values": {"formation_energy_eV_per_atom": -1.0, "energy_above_hull_meV_per_atom": 0, "cohesive_energy_eV_per_atom": 3.78, "band_gap_eV": 1.85, "gap_is_direct": false, "least_direct_gap_eV": 1.87, "density_g_per_cm3": 4.69, "volume_Å3_per_atom": 32.95, "magnetic_order": "none", "formation_energy_with_spin_orbit_eV_per_atom": -0.99, "band_gap_with_spin_orbit_eV": 1.66, "least_direct_gap_with_spin_orbit_eV": 1.66, "dimensions_of_bonding": 3, "is_polar": false, "nearest_neighbours_Å": {"Al–Te": 2.63, "Sr–Te": 3.49}, "neighbours": {"Sr": "8 Te at 3.49 Å", "Al1": "4 Te at 2.63 Å [AlTe₄ tetrahedron, angles 101 to 114°]", "Al2": "4 Te at 2.63 Å [AlTe₄ tetrahedron, angles 101 to 114°]", "Te": "2 Al at 2.63 Å (79° apart) and 2 Sr at 3.49 Å"}, "shortest_distances_of_other_pairs_Å": {"Al–Al": 3.36}, "lowest_mixture_of_other_formulas": [{"formula": "Al2Te3", "space_group": "P2_1/c", "share_of_atoms": 0.714, "formation_energy_eV_per_atom": -0.526, "structure_is_from": "the Materials Project"}, {"formula": "SrTe", "space_group": "Fm-3m", "share_of_atoms": 0.286, "formation_energy_eV_per_atom": -2.04, "structure_is_from": "the Materials Project"}], "energy_above_that_mixture_meV_per_atom": -41}, "notes_on_the_results": {"notes": ["Through its 8 Te, Sr shares edges with 4 Sr and 4 Al, and corners with 8 Al. Through its 4 Te, Al1 shares edges with 4 Sr and 2 Al. Through its 4 Te, Al2 shares edges with 2 Al, and corners with 8 Sr.", "Another structure of this formula, one built by analogy with a form of SrGa₂Te₄, in space group Cccm, lies 1 meV per atom above the crystal, which counts as a tie, and has nearly the same volume.", "The relaxed crystal is itself among the listed phases, one built by analogy with a form of BaAl₂Te₄.", "No moments survive from a start with parallel spins.", "The band gap is indirect, from a point near k = (0.28, 0.28, 0) to Γ. At their nearest, the two edges' k-points lie 0.30 Å⁻¹ apart. The least direct gap lies at Γ. Here k is in the reciprocal axes of the conventional cell."]}, "run_times": {"relaxation_and_ground_state": ["The learned potential PET-MAD, first guess at the structure, which DFT may not use (14 atoms): 12 s on 4 vCPUs (AMD EPYC).", "r²SCAN+rVV10 single point, 3 runs (14 atoms): from 17 s (3×3×3 k-mesh) to 22 s (96 k-points) on 4 vCPUs (AMD EPYC), summing to 60 s.", "r²SCAN+rVV10 relaxation (14 atoms, 24 k-points, 5 steps): 20 s on 4 vCPUs (AMD EPYC).", "r²SCAN+rVV10 single point with band energies (14 atoms, 24 k-points, bands at 35 k-points): 11 s on 16 vCPUs (AMD EPYC).", "r²SCAN+rVV10 single point with band energies, 2 runs (14 atoms, 24 k-points): 13 s (bands at 8 k-points) and 18 s (bands at 18 k-points) on 4 vCPUs (AMD EPYC).", "r²SCAN+rVV10+SOC single point with band energies, 2 runs (14 atoms, 3×3×3 k-mesh): 14 s (bands at 9 k-points) and 14 s (with a search for the band edges over many further k-points) on 16 vCPUs (AMD EPYC).", "Together these used 19 vCPU-minutes."]}}